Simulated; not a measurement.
{"property": "core-level binding energies and their shifts (XPS)", "surface": "TiN(111), with a full layer of O in the places of the next N, and H on one O in three", "species": "HfI4 (hafnium tetraiodide), adsorbed whole. Its Hf is bonded to 1 O of the surface. It accepts 3 hydrogen bonds.", "structure_from": "r²SCAN+rVV10 in our DFT code relaxed it, after a search with a learned potential. It's the lowest structure found in which the adsorbate stays whole, and its reactions, which may lead lower, weren't searched for. In that functional it lies at -1.44 eV from the clean slab and the free adsorbate.", "series": ["Core levels after adsorption of compounds of Hf on TiN(111), with a full layer of O in the places of the next N, and H on one O in three, changing the ligands", "Core levels after adsorption of HfI4 on the metals, nitrides and oxides that meet in selective deposition, changing the surface", "Core levels after adsorption of HfI4 on TiN(111), changing how the surface is ended"], "slab": "The slab was cut from the bulk crystal, with 7 atomic layers, of which 4 are Ti. The lowest 3 are held at the bulk's places. A held layer of O covers its back. Here its cell has 48 Ti, 36 N, 24 O, 4 H, Hf and 4 I in all, on 0.93 nm², which makes 1.08 of the added species per nm². The full, ordered layer is an idealised ending.", "definition": "A binding energy is the energy that takes one electron out of that atom's core shell, with the other electrons relaxed and the nuclei held, as in the main line of an X-ray photoelectron spectrum (XPS). It counts from the Fermi level. For a shift from a gas, the clean face's work function is added. A shift is this line less the other, so that a positive one is a higher binding energy. Its initial-state part is the change in the depth of the shell's Kohn–Sham level without a hole, and its final-state part is the rest, which is negative where the hole is better screened. Satellites, multiplets and vibrations are left out.", "method": "Plane-wave PAW DFT in VASP 6.6.1, in r²SCAN, RPBE and PBEsol, all on that one structure, with a cutoff of 450 eV, real-space projectors, Gaussian smearing of 0.15 eV, a shifted 3×3 mesh, and the Coulomb kernel cut off across the vacuum. The PAW files are Ti_sv, N_GW, O, H, Hf_sv_GW and I. Each energy is the difference of two self-consistent total energies, with and without the hole (ΔSCF). The hole is spherical and has no spin, and the rest of the core is frozen. The runs have no spin. The electron goes to the Fermi level. Our own classical correction, for a charge and its mirror image with the calculated dipole, takes out the repulsion of the hole's periodic images. Charges are Bader's, from critic2, and count the hole's own. They're only a rough guide to a shift, since a hole makes its atom's basin swell, and the border between two atoms of one element moves easily. So a species' gain of Bader electrons overstates what the hole draws from the slab, most of all where its atom is bonded to the surface. A bond here is a distance within about 0.4 Å of the sum of two covalent radii.", "scale": "The calculation gives only differences, so each functional is made to match one measured line of each element, which no shift depends on: Hf 4f7/2 at 14.2 eV from the Fermi level in hafnium (as given by the X-Ray Data Booklet); I 3d5/2 at 627.56 eV in HI gas (as given by Beach, 1985); O 1s at 539.9 eV in H2O gas (as given by Ozaki et al., 2016); N 1s at 405.52 eV in NH3 gas (as given by Jana and Herbert, 2023); Ti 2p3/2 at 453.8 eV from the Fermi level in titanium (as given by the X-Ray Data Booklet).", "known_errors": "Our lab check was on faces of metals, clean and with atoms or small molecules. r²SCAN missed 19 measured shifts of the substrate's own top atoms by 0.07 eV on average, or 20% of their mean size (RPBE by 0.06 eV and PBEsol by 0.06 eV), and by 0.1 at most, and had the right sign in 15 of the 15 of 0.2 eV or more. It missed 34 binding energies by 0.20 eV on average, or 0.05% (RPBE by 0.26 eV and PBEsol by 0.27 eV), and by 0.7 at most. In a change of those from one species or surface to another it missed by 0.29 eV, or 23% of the changes' mean size. That met our own marks. It had no case like this one, with such a species on this sort of substrate, so these values' errors may be larger. A transition metal's own line in a compound is less sure: r²SCAN missed 6 measured shifts of Ti, Cr, Fe and Co between gases by 0.45 eV on average, or 18% (HSE06 by 0.30 eV). The scale of Hf and Ti is set in a metallic crystal, and carries over to other materials less well. On such scales r²SCAN's binding energies of gases were off from measurements by -0.1 to +0.1 eV for Sn, -1.2 to -0.3 eV for Ti, -1.1 to -0.3 eV for Cr, +0.3 to +0.4 eV for Fe and +0.2 to +0.9 eV for Co (at most 0.3%), and no other element was tested. A distance between such a line and another element's has that error too, and shifts between like compounds should be surer. On the molecules by which we chose the PAW files, r²SCAN's shifts differed on average from those of all-electron PySCF, whose whole core relaxes, by 0.04 eV for Hf (2%; 3 molecules; 0.25 eV in the final-state part alone), 0.05 eV for I (1%; 3 molecules; 0.32 eV in the final-state part alone), 0.03 eV for O (2%; 8 molecules; 0.05 eV in the final-state part alone), 0.04 eV for N (1%; 8 molecules; 0.02 eV in the final-state part alone) and 0.09 eV for Ti (3%; 3 molecules; 0.10 eV in the final-state part alone). In tests on Al, Cu or Ru, a line moved by 0.02 eV on average and 0.07 at most with the holes twice as far apart, at the same coverage (6 holes, in PBEsol); by 0.01 eV on average and 0.02 at most with a finer k-mesh (6 holes, in PBEsol); by 0.04 eV on average and 0.14 at most with a cutoff of 600 eV and exact projectors (6 holes, in r²SCAN). At the top of a tall species the holes' distance moved one by 0.11 eV. No thicker slab of a metal was tested. No shift of a surface species from a free molecule was checked against measurements, and such a one also has the error of the face's vacuum level. The lines are for this coverage, and include the field of the species in the other cells. In three PBEsol tests outside metals, a quarter of the coverage moved a line by 0.14 to 0.37 eV, or 14 to 27% of the species' change to the vacuum level. A line also depends on its structure: bonds 0.02 Å shorter moved one molecule's Hf 4f by 0.22 eV.", "substrate": {"about": "Its own lines are of a hole in a supercell of 128 atoms of the bulk crystal, at the slab's calculated lattice. The scales' crystals have lattices of their own, so even a pure metal's line can differ a little from the one that sets its scale.", "binding_energy_eV": {"Ti 2p3/2": {"r²SCAN": 454.73, "RPBE": 454.75, "PBEsol": 454.76}, "N 1s": {"r²SCAN": 397.22, "RPBE": 397.22, "PBEsol": 397.43}}, "clean_face's_work_function_eV": {"r²SCAN": 3.48, "RPBE": 3.35, "PBEsol": 3.56}, "work_function_with_the_species_in_r²SCAN_eV": 5.47}, "lines": [{"line": "Hf 4f7/2", "atom": "Hf1", "which_is": "Hf in HfI4, bonded to 4 I, and to O of the surface", "atoms_like_it_with_itself": 1, "bond_lengths_ang": {"I": [2.75, 2.83, 2.83, 2.83], "surface O": [2.02]}, "height_over_the_clean_face's_outermost_heavy_atom_ang": 2.2, "binding_energy_eV": {"r²SCAN": 16.66, "RPBE": 16.42, "PBEsol": 16.34}, "shifts": [{"from": "free HfI4's Hf bonded to 4 I", "eV": {"r²SCAN": -3.15, "RPBE": -3.15, "PBEsol": -3.06}, "initial-state_part_in_r²SCAN_eV": -1.42, "final-state_part_in_r²SCAN_eV": -1.73}], "in_r²SCAN": {"bader_charge_without_and_with_the_hole_e": [2.12, 1.79], "species'_gain_of_bader_electrons_with_the_hole": 0.9, "correction_for_the_hole's_images_already_included_eV": -0.01}}, {"line": "I 3d5/2", "atom": "I2", "which_is": "I in HfI4, bonded to Hf", "atoms_like_it_with_itself": 4, "bond_lengths_ang": {"Hf": [2.83]}, "hydrogen_bonds": ["accepted from O, 2.39 Å from the H"], "height_over_the_clean_face's_outermost_heavy_atom_ang": 2.9, "binding_energy_eV": {"r²SCAN": 619.39, "RPBE": 619.43, "PBEsol": 619.41}, "shifts": [{"from": "free HfI4's I bonded to Hf", "eV": {"r²SCAN": -3.43, "RPBE": -3.45, "PBEsol": -3.35}, "initial-state_part_in_r²SCAN_eV": -2.09, "final-state_part_in_r²SCAN_eV": -1.34}], "in_r²SCAN": {"bader_charge_without_and_with_the_hole_e": [-0.52, 0.06], "species'_gain_of_bader_electrons_with_the_hole": 0.53, "range_of_the_like_atoms'_initial-state_shifts_from_this_one_eV": [-0.11, 0.11], "correction_for_the_hole's_images_already_included_eV": -0.11}}, {"line": "O 1s", "atom": "O3", "which_is": "surface O bonded to 3 Ti, and to Hf of the species", "atoms_like_it_with_itself": 1, "bond_lengths_ang": {"Ti": [2.17, 2.17, 2.17], "species Hf": [2.02]}, "height_over_the_clean_face's_outermost_heavy_atom_ang": 0.2, "binding_energy_eV": {"r²SCAN": 531.37, "RPBE": 531.19, "PBEsol": 531.42}, "in_r²SCAN": {"bader_charge_without_and_with_the_hole_e": [-1.34, -0.84], "correction_for_the_hole's_images_already_included_eV": -0.02}}], "agreement_of_the_functionals": {"shifts_whose_sign_they_agree_on": 2, "shifts_whose_sign_they_disagree_on": 0, "their_mean_span": "0.10 eV, or 3% of the shifts' mean size"}, "clean_face's_top_atoms'_binding_energies_in_r²SCAN_eV": ["O bonded to H and 3 Ti, 0.0 Å deep: 532.67", "O bonded to 3 Ti, 0.1 Å deep: 530.14"], "structure": {"about": "In Å, with z along the outward normal. The atoms with lines are numbered, and the rest of the species and the slab's nearest atoms follow.", "cell_ang": [[10.347, 0.0, 0.0], [-5.174, 8.961, 0.0], [0.0, 0.0, 23.0]], "atoms": ["Hf1 0.00 0.00 0.00", "I2 2.74 -0.02 0.70", "O3 0.00 -0.04 -2.02", "I -2.74 -0.02 0.70", "I 0.00 2.62 0.83", "I 0.00 -2.65 0.99", "Ti 0.83 1.47 -3.35", "Ti -1.71 -0.09 -3.35", "Ti 0.90 -1.50 -3.35", "H 0.00 -3.06 -1.26", "H 2.67 1.34 -1.26", "H -2.67 1.34 -1.26", "O 2.61 1.46 -2.24", "O -2.58 -1.55 -2.34", "O -2.60 1.46 -2.24", "O 0.00 2.95 -2.36", "O 2.59 -1.54 -2.34", "O 0.00 -3.05 -2.25", "N -0.87 1.45 -4.51", "N 1.73 -0.04 -4.52", "N -0.85 -1.54 -4.52"]}, "run_times": ["the ground state of a slab in VASP, in PBEsol and then RPBE and then r²SCAN (117 atoms): 4,632 s on 16 vCPUs (AMD EPYC).", "a core hole of a slab in VASP, in PBEsol and then RPBE and then r²SCAN, 3 runs (117 atoms): 2,100 to 7,013 s each on 16 vCPUs (AMD EPYC, Intel Xeon)."]}